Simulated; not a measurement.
{"formula": "HfRuRhGa", "space_group": "F-43m", "property": "Bader charges", "method": {"name": "r²SCAN, with Bader's analysis of the density", "program": "our DFT code", "known_error": "In our tests on over 100 crystals, our DFT code's and VASP's mean charges of an element differed by 0.01 e in the median, and by about 0.3 e at most, in perchlorates, where our DFT code's match a calculation with all the electrons."}, "notes": ["A Bader charge is not an oxidation state: in a salt it's usually smaller, and in an alloy it also counts how the atoms share the space.", "Our own script averages the atoms' charges, and gives any maximum of the density on a bond between two like atoms of a non-metal or metalloid to those atoms.", "Electrons between the atoms, as in an electride, count as an atom's unless the density has a maximum there.", "The values leave out spin–orbit coupling."], "values": {"mean_charges_e": {"Hf": 1.68, "Ru": -0.95, "Rh": -1.05, "Ga": 0.31}, "mean_basin_volumes_Å3": {"Hf": 11.9, "Ru": 18.1, "Rh": 18.0, "Ga": 12.5}}, "structure": {"cell": {"a": 6.233}, "sites": [["Hf", "4a", 0, 0, 0], ["Ru", "4c", 0.25, 0.25, 0.25], ["Rh", "4d", 0.75, 0.75, 0.75], ["Ga", "4b", 0.5, 0.5, 0.5]], "relaxed_in": "r²SCAN", "starting_structure": "a calculated one from the Open Quantum Materials Database"}, "ground_state": {"method": "r²SCAN", "program": "our DFT code", "energy_above_hull_meV_per_atom": 0, "magnetic_order": "none"}, "run_times": {"this_property": ["Our DFT code, r²SCAN single point with Bader charges (4 atoms, 15×15×15 k-mesh): 17 s on 4 vCPUs (AMD EPYC)."]}}